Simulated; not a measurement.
{"formula": "PtAgAu3", "space_group": "C2/c", "property": "Mössbauer parameters", "of": {"nucleus": "197Au"}, "method": {"name": "r²SCAN", "program": "dft", "known_error": "Those of linear gold(I) were 11 to 38% too small, and those of square-planar gold(III) up to 1.9 mm/s off, most of all where the measured one is near zero."}, "notes": ["Spin–orbit coupling is left out, which can move the gradients at and beside Pt and Au. In our tests it moved some heavy elements' by next to nothing, and Bi's in Bi₂Se₃ by over half."], "structure": {"cell": {"a": 4.932, "b": 14.536, "c": 4.933, "beta": 106.46}, "sites": [["Pt", "4e", 0, 0.1483, 0.25], ["Ag", "4e", 0, 0.3478, 0.25], ["Au", "4e", 0, 0.5526, 0.25], ["Au", "4e", 0, 0.7513, 0.25], ["Au", "4e", 0, 0.9502, 0.25]], "relaxed_in": "r²SCAN", "starting_structure": "a calculated one from the Alexandria database"}, "values": {"sites": {"Au1": {"isomer_shift_mm_per_s": null, "quadrupole_splitting_mm_per_s": -0.79, "Vzz_1e21_V_per_m2": -7.27, "asymmetry": 0.42, "Vzz_axis": "at 30° to its shortest bond (to Pt)"}, "Au2": {"isomer_shift_mm_per_s": null, "quadrupole_splitting_mm_per_s": 0.15, "Vzz_1e21_V_per_m2": 1.37, "asymmetry": 0.39, "Vzz_axis": "towards a neighbouring Au"}, "Au3": {"isomer_shift_mm_per_s": null, "quadrupole_splitting_mm_per_s": 0.85, "Vzz_1e21_V_per_m2": 8.04, "asymmetry": 0.09, "Vzz_axis": "at 85° to its shortest bond (to Pt)"}}}, "ground_state": {"method": "r²SCAN", "program": "dft", "energy_above_hull_meV_per_atom": 26, "magnetic_order": "none"}, "notes_on_the_results": {"notes": ["The parameters are for atoms at rest. Velocities are for the γ ray of 77.3 keV. The splitting has the sign of eQVzz, for the ground level's tabulated quadrupole moment Q of +547 mb (Stone, IAEA, INDC(NDS)-0833, 2021). A site's number counts its element's sites in the structure's order.", "At Au1 the isomer shift comes out as −0.27 mm/s.", "At Au2 the isomer shift comes out as −0.10 mm/s.", "At Au3 the isomer shift comes out as −0.39 mm/s.", "By Löwdin's projections in the DFT code, Au1's d orbitals hold 9.77 electrons, and dxy + dx²−y² − (dxz + dyz)/2 − dz² is +0.02, with z along the axis of Vzz; Au2's d orbitals hold 9.76 electrons, and dxy + dx²−y² − (dxz + dyz)/2 − dz² is −0.01, with z along the axis of Vzz; Au3's d orbitals hold 9.75 electrons, and dxy + dx²−y² − (dxz + dyz)/2 − dz² is −0.02, with z along the axis of Vzz. These counts move charge from anions to cations, so they compare only between sites with like neighbours, and to about 0.03 electron. A positive imbalance makes Vzz more positive, but uneven p orbitals, which aren't counted, often outweigh it.", "The isomer shift is against a source in Pt, from the density at the nucleus by a straight line that is fitted to the measured shifts of 12 sites. It misses those by nearly a fifth of their range, so the shift isn't given as a value."]}, "run_times": {"this_property": ["r²SCAN single point with electric field gradients (10 atoms, 2,673 k-points): 96 s on 16 vCPUs (Intel Xeon).", "r²SCAN single point with electric field gradients on a coarser k-mesh as a check (10 atoms, 1,176 k-points): 54 s on 16 vCPUs (Intel Xeon).", "r²SCAN single point (10 atoms, 600 k-points): 41 s on 16 vCPUs (Intel Xeon).", "Together these used 51 vCPU-minutes."]}}